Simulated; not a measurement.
{"title": "GeH₃CH₃(g) → GeH₂CH₃* + H*, at neighbouring atoms of two dimers in one row (bare Ge and bare Ge) on Ge(001)-2×1", "sort": "dissociative adsorption", "process": "epitaxy on Ge from the vapour, or its doping, pretreatment or contamination", "equation": "GeH₃CH₃(g) → GeH₂CH₃* + H*", "surface": "Ge(001)-2×1: rows of dimers, eight to a cell. It is clean. The site is neighbouring atoms of two dimers in one row (Ge and Ge), which are bare. In the equation, * marks a group on the surface.", "molecules": ["methylgermane"], "series": [{"series": "dissociative adsorption, as the reaction changes (crystal: Ge; face: (001)-2×1; cover of the other sites: none; at neighbouring atoms of two dimers in one row (bare Ge and bare Ge))", "what_changes": "the reaction", "here": "GeH₃CH₃(g) → GeH₂CH₃* + H*"}, {"series": "dissociative adsorption, as the crystal changes (reaction: GeH₃CH₃(g) → GeH₂CH₃* + H*; face: (001)-2×1; cover of the other sites: none; site: neighbouring atoms of two dimers in one row)", "what_changes": "the crystal", "here": "Ge, at neighbouring atoms of two dimers in one row (bare Ge and bare Ge)"}, {"series": "dissociative adsorption, as the site changes (reaction: GeH₃CH₃(g) → GeH₂CH₃* + H*; crystal: Ge; face: (001)-2×1; cover of the other sites: none)", "what_changes": "the site", "here": "at neighbouring atoms of two dimers in one row (bare Ge and bare Ge)"}], "method": {"slab": "The slab has 7 atomic layers, and was built at the bulk's r²SCAN+rVV10 lattice constants. Its lowest two layers are held, as is the underside's ending of H. The top's reconstruction and cover were chosen, and weren't tested against others. For this record DFT relaxed all but the 64 held atoms of the slab's 144 (Ge₁₁₂H₃₂), in a periodic cell of 16.00 by 16.00 Å at 90° (2.56 nm²) that is 27.5 Å high.", "dft": "Plane-wave PAW DFT in our DFT code, with a cutoff of 510 eV (around which the plane waves fade out), the single k-point (0.25, 0.25), Gaussian smearing of 0.02 eV and a dipole correction. Each gas is one molecule in a box, at the same cutoff. Structures were converged on r²SCAN+rVV10's own forces, to 0.03 eV/Å unless a doubt says otherwise, by our optimiser, in which a learned potential only chooses the next point. Each energy is then a single point with a search for lower electronic states, magnetic ones included. The values in HSE06-D3(BJ), rev-vdW-DF2 and RPBE are such single points on r²SCAN+rVV10's structures, and not those methods' own minima or saddles. RPBE has no dispersion term, so can put a state that dispersion binds, as it does a large adsorbed molecule, far too high.", "search": "Paths were searched with the potential PET-MAD (PET-MAD-S 1.6, learned from r²SCAN without spin), with D3(BJ) added. From 2 choices of reacting atoms it relaxed 112 poses with the bonds half made, tried to climb from 21 of them to saddles, and drove the bonds from 10 other starts, and found 7 paths, repeats included. 4 of the lowest paths were then tried in DFT. The record gives one that runs downhill from the gas if there is one, and otherwise the lowest, preferring those without side reactions. Each saddle has a negative curvature in DFT, and was followed down on both sides. A lower path, or another reaction altogether, may exist. Any barrier between the gas and the path's start wasn't searched for in DFT.", "zero_point_terms": "They are harmonic, from the vibrations of 15 atoms at and around the reacting bonds, with all the others held. Each is for r²SCAN+rVV10's own states, and needn't suit a method whose value is between others.", "warnings": "The optimiser's points go through the program's interface for dynamics, which can warn of a trajectory's energy whenever the search jumps to an unrelated structure. A real change of electronic state at a given structure shows against its single point, and is then listed as a doubt."}, "known_errors": ["This sort of step missed our check against measurements. Against 3 measured activation energies of hydrides' and HCl's sticking on Si(001) and Ge(001), with zero-point terms added and the lowest of our mechanisms for each, r²SCAN+rVV10 was off by 0.33 eV on average (98% of their mean size), and too low in each. On the same structures the error was 0.26 eV (77%) in HSE06-D3(BJ), 0.21 eV (62%) in rev-vdW-DF2, 0.19 eV (57%) in RPBE. An apparent activation energy of sticking is only a rough measure of the saddle's energy from the gas.", "In 94 random steps of this kind, a second search with two to four times the tries found a path more than 0.1 eV lower, or one with no barrier, in 6, where barriers averaged 1.0 eV. Six slower ones hadn't ended, and neither search can find a mechanism that wasn't among its routes.", "On our structures, mostly of non-metals, VASP's single points repeated 133 of r²SCAN+rVV10's barriers to 0.008 eV on average (1% of their mean size), and 159 reaction energies to 0.012 eV (1%). A finer k-mesh moved such values by under 0.01 eV on average (under 1%), and by 0.17 eV at most.", "Energies are electronic ones, extrapolated to no smearing, with no zero-point, thermal or entropy terms and no spin–orbit coupling. They hold for this slab and coverage, and the slab's size wasn't varied for this case."], "reacting_bonds": {"site_and_mechanism": "GeH₂CH₃ goes to a surface Ge atom and H to the other", "bonds_to_form": ["Ge145–Ge15", "H150–Ge11"], "bonds_to_break": ["Ge145–H150"]}, "outcome": "One saddle was found on the path.", "values": [{"quantity": "barrier", "definition": "The energy of the saddle less that of the path's start.", "eV": {"r²SCAN+rVV10": 0.69, "HSE06-D3(BJ)": 0.8, "rev-vdW-DF2": 0.64, "RPBE": 0.5}, "agreement": "The slab's 3 methods with dispersion span 0.16 eV, or 23% of r²SCAN+rVV10's value.", "zero_point_term_to_add_eV": {"r²SCAN+rVV10": -0.07}}, {"quantity": "saddle's energy from the gas", "definition": "The energy of the saddle less that of the reactants apart. It's negative where the saddle lies below the gas's level.", "eV": {"r²SCAN+rVV10": 0.12, "HSE06-D3(BJ)": 0.12, "rev-vdW-DF2": 0.19, "RPBE": 0.67}, "agreement": "The slab's 3 methods with dispersion agree on the sign, and span 0.07 eV, or 58% of r²SCAN+rVV10's value. RPBE, without dispersion, has the same sign as r²SCAN+rVV10.", "zero_point_term_to_add_eV": {"r²SCAN+rVV10": -0.05}}, {"quantity": "reverse barrier", "definition": "The energy of the saddle less that of the path's end.", "eV": {"r²SCAN+rVV10": 1.66, "HSE06-D3(BJ)": 1.71, "rev-vdW-DF2": 1.39, "RPBE": 1.43}, "agreement": "The slab's 3 methods with dispersion span 0.32 eV, or 19% of r²SCAN+rVV10's value.", "zero_point_term_to_add_eV": {"r²SCAN+rVV10": -0.08}}, {"quantity": "largest rise", "definition": "Each method's own largest rise from one state to a later one, between the reactants and the products, among the states that it calculated. In r²SCAN+rVV10 it's from the path's start to the saddle.", "eV": {"r²SCAN+rVV10": 0.69, "HSE06-D3(BJ)": 0.8, "rev-vdW-DF2": 0.64, "RPBE": 0.67}, "agreement": "The slab's 3 methods with dispersion span 0.16 eV, or 23% of r²SCAN+rVV10's value.", "zero_point_term_to_add_eV": {"r²SCAN+rVV10": -0.07}}, {"quantity": "adsorption energy", "definition": "The energy of the path's start less that of the reactants apart. It's negative where the gas binds, before it reacts. Only places near the reacting sites were searched.", "eV": {"r²SCAN+rVV10": -0.57, "HSE06-D3(BJ)": -0.68, "rev-vdW-DF2": -0.45, "RPBE": 0.17}, "agreement": "The slab's 3 methods with dispersion agree on the sign, and span 0.23 eV, or 40% of r²SCAN+rVV10's value. RPBE, without dispersion, has the opposite sign to r²SCAN+rVV10.", "zero_point_term_to_add_eV": {"r²SCAN+rVV10": 0.01}}, {"quantity": "reaction energy", "definition": "The energy of the path's end less that of the reactants apart. It's negative where the step releases energy. The product is the minimum in which this path ends, and may not be the lowest.", "eV": {"r²SCAN+rVV10": -1.54, "HSE06-D3(BJ)": -1.59, "rev-vdW-DF2": -1.2, "RPBE": -0.76}, "agreement": "The slab's 3 methods with dispersion agree on the sign, and span 0.39 eV, or 25% of r²SCAN+rVV10's value. RPBE, without dispersion, has the same sign as r²SCAN+rVV10.", "zero_point_term_to_add_eV": {"r²SCAN+rVV10": 0.02}}, {"quantity": "reaction energy to the lowest product found", "definition": "The same equation's energy, to the lowest product of a separate search over sites and conformers, which a learned potential proposed and DFT relaxed. No path to that product was calculated. This case's series take this value. Its route or site, before it relaxed: GeH₂CH₃ goes to a surface Ge atom and H to the other. In it Ge11 is bonded to H150, Ge27, Ge23 and Ge12; Ge15 is bonded to Ge145, Ge31, Ge27 and Ge16; Ge145 is bonded to H152, H151, C146 and Ge15; H150 is bonded to Ge11. It's the lower of the two in r²SCAN+rVV10, but in RPBE the product of the plain reaction energy lies lower.", "eV": {"r²SCAN+rVV10": -1.59, "HSE06-D3(BJ)": -1.65, "rev-vdW-DF2": -1.25, "RPBE": -0.73}, "agreement": "The slab's 3 methods with dispersion agree on the sign, and span 0.40 eV, or 25% of r²SCAN+rVV10's value. RPBE, without dispersion, has the same sign as r²SCAN+rVV10."}], "rate_constants": {"about": "log₁₀ of rates in s⁻¹ over one saddle at one site, by harmonic transition-state theory. Each takes its method's energies, and r²SCAN+rVV10's quantum vibrations of the atoms that the zero-point terms cover, with those under 50 cm⁻¹ raised to that. The spread is that of the methods with dispersion. It isn't the whole error, since tunnelling, other paths, anharmonic motion and the other atoms' entropy are left out. None is given where a barrier is too low for the theory, or from a molecule that the method binds by under 3kT. They haven't been checked against measurements, and aren't rates of growth or etching.", "tables": [{"of": "From the gas over the saddle. It's for a free site and an ideal gas at 1 Torr, and holds while adsorbed molecules mostly desorb again. None is given where they would mostly fill the site.", "rates": [{"celsius": 300, "log10_per_second": {"r²SCAN+rVV10": 0.5, "HSE06-D3(BJ)": 0.5, "rev-vdW-DF2": -0.2, "RPBE": -4.4}, "spread_in_decades": 0.7}, {"celsius": 400, "log10_per_second": {"r²SCAN+rVV10": 0.7, "HSE06-D3(BJ)": 0.7, "rev-vdW-DF2": 0.1, "RPBE": -3.4}, "spread_in_decades": 0.6}, {"celsius": 500, "log10_per_second": {"r²SCAN+rVV10": 0.8, "HSE06-D3(BJ)": 0.8, "rev-vdW-DF2": 0.4, "RPBE": -2.7}, "spread_in_decades": 0.4}]}, {"of": "From the path's start over the saddle. The molecule can desorb instead, so this doesn't rank gases by how readily they react.", "rates": [{"celsius": 300, "log10_per_second": {"r²SCAN+rVV10": 6.7, "HSE06-D3(BJ)": 5.8, "rev-vdW-DF2": 7.1, "RPBE": null}, "spread_in_decades": 1.3}, {"celsius": 400, "log10_per_second": {"r²SCAN+rVV10": 7.6, "HSE06-D3(BJ)": 6.8, "rev-vdW-DF2": 7.9, "RPBE": null}, "spread_in_decades": 1.1}, {"celsius": 500, "log10_per_second": {"r²SCAN+rVV10": 8.2, "HSE06-D3(BJ)": 7.5, "rev-vdW-DF2": 8.5, "RPBE": null}, "spread_in_decades": 1.0}]}, {"of": "Backwards from the path's end over the saddle.", "rates": [{"celsius": 300, "log10_per_second": {"r²SCAN+rVV10": -1.2, "HSE06-D3(BJ)": -1.7, "rev-vdW-DF2": 1.1, "RPBE": 0.8}, "spread_in_decades": 2.8}, {"celsius": 400, "log10_per_second": {"r²SCAN+rVV10": 0.9, "HSE06-D3(BJ)": 0.5, "rev-vdW-DF2": 2.9, "RPBE": 2.6}, "spread_in_decades": 2.4}, {"celsius": 500, "log10_per_second": {"r²SCAN+rVV10": 2.4, "HSE06-D3(BJ)": 2.1, "rev-vdW-DF2": 4.2, "RPBE": 3.9}, "spread_in_decades": 2.1}]}]}, "states": {"about": "All of these are r²SCAN+rVV10's, unless a key names another method. An atom's number is its place in the cell, and a bonded neighbour is any atom within about 1.3 times the sum of the covalent radii, which at a saddle can be a mere contact. Energies count from the surface before the step, with any arriving gas far away. An imaginary wavenumber is from DFT's curvature along a direction that the optimiser's model gave, so its size is a lower limit. Stiff vibrations are the harmonic ones above 1300 cm⁻¹, of the atoms around the reacting bonds alone. Bader's charges are left out where their basins were doubtful, and on a slab with covalent bonds between like atoms, where their signs can mislead. Löwdin's are on another scale, and are too positive by the electrons that their orbitals miss, as their mean shows. A slab's gap and edges are those of the whole thin slab at its k-points, surface states and underside included, so they aren't the material's own. Those points omit Γ, so they can overstate even the slab's gap, and serve only to compare states. Where a molecule has no bound empty level, its LUMO is a state of its box. The dipole is the whole cell's, and is positive where its positive end is on top.", "in_order": [{"state": "the surface before the step", "is": "a minimum", "bonded_neighbours_Å": {"Ge11": "Ge27 2.44, Ge23 2.44, Ge12 2.53", "Ge15": "Ge27 2.53, Ge16 2.53, Ge31 2.53"}, "loewdin_charges_e": {"Ge11": 0.2, "Ge15": -0.09, "mean of all atoms": 0.03}, "gap_eV": {"r²SCAN+rVV10": 0.72, "HSE06-D3(BJ)": 1.07}, "band_edges_from_the_vacuum_eV": {"r²SCAN+rVV10": {"highest_filled": -5.14, "lowest_empty": -4.41}, "HSE06-D3(BJ)": {"highest_filled": -5.23, "lowest_empty": -4.15}}, "dipole_e_Å": -0.1}, {"state": "the arriving gas", "is": "a molecule of GeCH₆", "lengths_Å": {"Ge145–H150": 1.53}, "stiff_vibrations_per_cm": [1464, 1466, 2139, 2143, 2143, 3051, 3137, 3138], "bonded_neighbours_Å": {"Ge145": "H151 1.53, H152 1.53, H150 1.53, C146 1.94", "H150": "Ge145 1.53"}, "loewdin_charges_e": {"Ge145": 0.56, "H150": -0.06, "mean of all atoms": 0.04}, "homo_lumo_gap_eV": {"r²SCAN+rVV10": 7.77, "HSE06-D3(BJ)": 7.98}}, {"state": "the path's start", "is": "a minimum", "energy_eV": -0.57, "lengths_Å": {"Ge145–Ge15": 4.58, "H150–Ge11": 1.87, "Ge145–H150": 1.6}, "stiff_vibrations_per_cm": [1440, 1443, 1740, 2145, 2168, 3042, 3124, 3140], "bonded_neighbours_Å": {"Ge11": "H150 1.87, Ge27 2.46, Ge23 2.46, Ge12 2.57", "Ge15": "Ge16 2.52, Ge27 2.52, Ge31 2.53", "Ge145": "H151 1.52, H152 1.52, H150 1.60, C146 1.93", "H150": "Ge145 1.60, Ge11 1.87"}, "loewdin_charges_e": {"Ge11": 0.17, "Ge15": -0.12, "Ge145": 0.66, "H150": -0.07, "mean of all atoms": 0.03}, "gap_eV": {"r²SCAN+rVV10": 0.73, "HSE06-D3(BJ)": 1.08}, "dipole_e_Å": 0.25}, {"state": "the saddle", "is": "a saddle", "energy_eV": 0.12, "lengths_Å": {"Ge145–Ge15": 2.93, "H150–Ge11": 1.74, "Ge145–H150": 1.83}, "angles_deg": {"H150–Ge145–Ge15": 73, "Ge145–H150–Ge11": 165}, "imaginary_wavenumber_per_cm": 193, "stiff_vibrations_per_cm": [1445, 1456, 2071, 2100, 3034, 3126, 3137], "bonded_neighbours_Å": {"Ge11": "H150 1.74, Ge27 2.43, Ge23 2.51, Ge12 2.59", "Ge15": "Ge27 2.44, Ge16 2.51, Ge31 2.53, Ge145 2.93", "Ge145": "H152 1.53, H151 1.53, H150 1.83, C146 1.96, Ge15 2.93", "H150": "Ge11 1.74, Ge145 1.83"}, "loewdin_charges_e": {"Ge11": 0.1, "Ge15": -0.06, "Ge145": 0.54, "H150": -0.07, "mean of all atoms": 0.03}, "gap_eV": {"r²SCAN+rVV10": 0.75, "HSE06-D3(BJ)": 1.09}, "dipole_e_Å": 0.12}, {"state": "the path's end", "is": "a minimum", "energy_eV": -1.54, "lengths_Å": {"Ge145–Ge15": 2.42, "H150–Ge11": 1.55, "Ge145–H150": 4.3}, "stiff_vibrations_per_cm": [1457, 1459, 2014, 2094, 2104, 3045, 3131, 3139], "bonded_neighbours_Å": {"Ge11": "H150 1.55, Ge27 2.46, Ge23 2.46, Ge12 2.58", "Ge15": "Ge145 2.42, Ge31 2.45, Ge27 2.46, Ge16 2.50", "Ge145": "H151 1.53, H152 1.53, C146 1.95, Ge15 2.42", "H150": "Ge11 1.55"}, "loewdin_charges_e": {"Ge11": 0.06, "Ge15": 0.0, "Ge145": 0.47, "H150": -0.04, "mean of all atoms": 0.03}, "gap_eV": {"r²SCAN+rVV10": 0.73, "HSE06-D3(BJ)": 1.07}, "dipole_e_Å": 0.08}]}, "structures": {"about": "Positions in Å of the reacting groups and the atoms that hold them, with the vacuum along +z. The slab is periodic in its plane, so two bonded atoms may be printed a cell apart. The minima and saddles are r²SCAN+rVV10's.", "the path's start": "Ge11 8.94 8.00 15.03; Ge12 11.41 8.00 15.77; Ge15 8.62 11.98 15.73; Ge16 11.01 11.99 14.91; Ge23 8.11 5.87 14.11; Ge27 8.11 10.12 14.10; Ge31 8.09 13.86 14.13; Ge145 6.90 8.14 17.53; C146 6.12 6.37 17.67; H147 5.17 6.45 18.19; H148 5.95 5.96 16.67; H149 6.79 5.71 18.21; H150 8.32 7.97 16.80; H151 6.11 9.11 16.66; H152 7.29 8.75 18.86", "the saddle": "Ge11 8.87 8.13 15.18; Ge12 11.39 8.04 15.78; Ge15 8.64 11.78 15.47; Ge16 11.08 11.95 14.89; Ge23 8.08 5.96 14.23; Ge27 8.14 10.03 13.85; Ge31 8.04 13.88 14.18; Ge145 7.43 10.24 17.64; C146 7.21 8.68 18.82; H147 6.57 8.95 19.66; H148 6.76 7.86 18.26; H149 8.18 8.36 19.20; H150 8.30 9.06 16.55; H151 6.10 10.53 16.93; H152 7.86 11.39 18.56", "the path's end": "Ge11 8.80 7.96 15.37; Ge12 11.34 7.99 15.79; Ge15 8.72 11.99 15.29; Ge16 11.18 11.98 14.88; Ge23 8.12 5.94 14.14; Ge27 8.08 9.94 14.10; Ge31 8.06 14.00 14.04; Ge145 8.14 12.19 17.64; C146 8.90 10.74 18.70; H147 8.62 10.86 19.74; H148 8.53 9.78 18.33; H149 9.99 10.75 18.62; H150 8.07 7.98 16.73; H151 6.61 12.19 17.73; H152 8.65 13.55 18.13"}, "run_times": ["relaxations with the learned potential PET-MAD and D3(BJ) (144 atoms): 27 s on 8 vCPUs (AMD EPYC).", "r²SCAN+rVV10 relaxation in our DFT code, with the learned potential PET-MAD choosing the steps, 14 runs (144 to 154 atoms): 70 to 969 s each on 16 vCPUs (AMD EPYC, Intel Xeon).", "r²SCAN+rVV10 single point in our DFT code, with a search for lower electronic states, 13 runs (144 to 152 atoms): 153 to 1,805 s each on 16 vCPUs (AMD EPYC, AMD EPYC 9755, Intel Xeon, Intel Xeon 6975P-C).", "search for the step's paths with the learned potential PET-MAD and D3(BJ) (152 atoms): 3,101 s on 16 vCPUs (AMD EPYC).", "r²SCAN+rVV10 relaxation of a molecule in our DFT code, with the learned potential PET-MAD choosing the steps (8 atoms): 17 s on 8 vCPUs (AMD EPYC).", "r²SCAN+rVV10 single point of a molecule in our DFT code, with a search for lower electronic states (8 atoms): 17 s on 8 vCPUs (AMD EPYC).", "r²SCAN+rVV10 search for saddles and their ends in our DFT code, with the learned potential PET-MAD choosing the steps (152 atoms): 2,784 s on 16 vCPUs (AMD EPYC).", "search for the lowest product with the learned potential PET-MAD and D3(BJ) (152 atoms): 333 s on 16 vCPUs (Intel Xeon).", "rev-vdW-DF2 single point in our DFT code, with a search for lower electronic states, 2 runs (144 to 152 atoms): 159 to 280 s each on 16 vCPUs (AMD EPYC, Intel Xeon).", "RPBE single point in our DFT code, with a search for lower electronic states, 2 runs (144 to 152 atoms): 130 to 620 s each on 16 vCPUs (AMD EPYC, Intel Xeon).", "HSE06-D3(BJ) single point in our DFT code, with a search for lower electronic states (152 atoms): 43 s on one H100.", "rev-vdW-DF2 single point of a molecule in our DFT code, with a search for lower electronic states (8 atoms): 20 s on 8 vCPUs (AMD EPYC).", "RPBE single point of a molecule in our DFT code, with a search for lower electronic states (8 atoms): 12 s on 8 vCPUs (AMD EPYC).", "HSE06-D3(BJ) single point of a molecule in our DFT code, with a search for lower electronic states (8 atoms): 24 s on 8 vCPUs (AMD EPYC).", "HSE06-D3(BJ) single point in our DFT code, with a search for lower electronic states (144 atoms): 44 s on one H200.", "rev-vdW-DF2 single points on 3 structures in our DFT code, with a search for lower electronic states (152 atoms): 2,759 s on 16 vCPUs (Intel Xeon).", "RPBE single points on 3 structures in our DFT code, with a search for lower electronic states (152 atoms): 2,685 s on 16 vCPUs (Intel Xeon).", "HSE06-D3(BJ) single points on 3 structures in our DFT code, with a search for lower electronic states (152 atoms): 138 s on one H100.", "r²SCAN+rVV10 force constants by finite differences in our DFT code, 4 runs (144 to 152 atoms): 954 to 4,778 s each on 16 vCPUs (AMD EPYC, Intel Xeon).", "r²SCAN+rVV10 force constants by finite differences in our DFT code (8 atoms): 147 s on 8 vCPUs (AMD EPYC)."]}